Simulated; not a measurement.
{"title": "CH₃F breaking the Si–O back bond of (*O)₃SiF, on amorphous SiO₂ with 4.1 OH per nm², at site 1", "sort": "cleavage of a back bond", "process": "chemical etching, by neutral molecules or atoms in a vacuum, with no ions, light or solvent", "equation": "(*O)₃SiF + CH₃F(g) → (*O)₂SiF₂ + *OCH₃", "notation": "A star marks an atom that is bound to the rest of the solid, a dot a dangling bond, and (g) one molecule or atom in the gas.", "surface": "amorphous SiO₂ with 4.1 OH per nm². On the reacting Si atom, F took the place of OH. The values are those of this slab's site 1 alone, and a glass's other sites can differ widely, even with the same formula.", "molecules": ["CH₃F, fluoromethane"], "series": [{"series": "A molecule breaks one of a surface atom's bonds (the proton's relay: none; the surface: amorphous SiO₂ with 4.1 OH per nm²; the site: 1; the bond: to *O (a back bond); the atom's end groups: F; the atom's bonds to the solid: 3)", "what_changes": "the etchant", "here": "CH₃F"}, {"series": "A molecule breaks one of a surface atom's bonds (the etchant: CH₃F; the proton's relay: none; the atom's end groups: F; the atom's bonds to the solid: 3; the kind of bond: one to the solid)", "what_changes": "the surface and its site", "here": "amorphous SiO₂ with 4.1 OH per nm²; site 1; (*O)₃SiF; bond to *O (a back bond)"}, {"series": "A molecule breaks one of a surface atom's bonds (the etchant: CH₃F; the proton's relay: none; the surface: amorphous SiO₂ with 4.1 OH per nm²; the site: 1; the atom's end groups at first: F; the kind of bond: one to the solid; the earlier steps' gas: HF)", "what_changes": "the number of earlier steps on that atom", "here": "0, (*O)₃SiF, bond to *O (a back bond)"}], "method": {"slab": "The slab was cut from a glass that the learned potential PET-MAD-S 1.6 quenched from the melt, and that r²SCAN+rVV10 relaxed to zero stress. Its lower part is held, and the cut bonds there are capped with H or OH. That potential chose which silanols to condense, and annealed the top, and r²SCAN+rVV10 then chose among several forms. For this record DFT relaxed all but the 34 held atoms of the slab's 100 (Si₂₉H₁₁O₅₉F), in a periodic cell of 12.05 by 12.04 Å at 91° (1.45 nm²) that is 25 Å high. The cell's sides and the held atoms' places were set beforehand, with our DFT code, another plane-wave PAW code.", "dft": "Plane-wave PAW DFT in VASP 6.6.1, with a cutoff of 500 eV, the Γ point alone, Gaussian smearing of 0.01 eV and a dipole correction. Each gas is one molecule in a box, at the same cutoff. The PAW datasets are VASP's C_GW_new, F_GW_new, H_GW, O_GW_new and Si, whose projectors are applied in real space on slabs. Structures were converged on r²SCAN+rVV10's own forces, to 0.03 eV/Å unless a doubt says otherwise, by our optimiser, in which a learned potential only chooses the next point. Each energy is then a single point from a fresh start, with its total moment held at a whole number. Where a closed shell on a slab had orbitals that polarise easily, or a narrow gap, a start with opposed moments was tried too, and a triplet if that won, if the gap was narrow or, in r²SCAN+rVV10, if one atom had filled and empty levels close together. A molecule with a small gap was tried at other total moments. Other methods began from r²SCAN+rVV10's moments, and on a slab kept an open shell's total. The lowest state is given, and that search can miss a lower one. The values in HSE06-D3(BJ), rev-vdW-DF2 and RPBE are such single points on r²SCAN+rVV10's structures, and not those methods' own minima or saddles. RPBE has no dispersion term, so can put a state that dispersion binds, as it does a large adsorbed molecule, far too high. Short launches in RPBE start each run, seed its spins, and print the charges of r²SCAN+rVV10's orbitals, which they then hold still. Their energies and forces, of which VASP can warn, aren't used. HSE06's exact exchange is on VASP's coarser grid (PRECFOCK = Fast), which by an estimate puts about 1% of such cases off by 0.02 to 0.05 eV, or over 10% of a small value.", "search": "Paths were searched with the potential PET-MAD (PET-MAD-S 1.6, learned from r²SCAN without spin), with D3(BJ) added. From 3 choices of reacting atoms it relaxed 226 poses with the bonds half made, tried to climb from 39 of them to saddles, and drove the bonds from 16 other starts, and found 32 paths, repeats included. 4 of the lowest paths were then tried in DFT. The record gives one that runs downhill from the gas if there is one, and otherwise the lowest, preferring those without side reactions. Each saddle has a negative curvature in DFT, and was followed down on both sides. A lower path, or another reaction altogether, may exist. Any barrier between the gas and the path's start wasn't searched for in DFT. Beside those counts, a second search from 40 new starts, with another learned potential, offered DFT no further path. The lowest product was also sought by a second search, from new starts.", "clusters": "A value “on a cluster” is the slab's in HSE06-D3(BJ), plus the named method's less HSE06-D3(BJ)'s on CH8F2O3Si2, which is cut from each structure around the reacting atoms, with H on its 5 cut bonds. A gas is its own cluster. Those runs are PySCF's, all-electron and scalar-relativistic (X2C), with density fitting and no counterpoise correction. The functionals are in x2c-TZVPPall with added diffuse functions, and the VV10 and rVV10 terms are evaluated on densities that were converged without them. CCSD(T) is on restricted Hartree–Fock orbitals in x2c-TZVPPall, with a frozen core, and without the empty natural orbitals that MP2 and HSE06 hardly fill. MP2 adds those orbitals and the step to x2c-QZVPPall with diffuse functions, without extrapolating. Whatever the cluster leaves out, such as most of a molecule's binding by dispersion, stays the hybrid's. As a test of the cut, the change from r²SCAN+rVV10 to HSE06-D3(BJ) in the barrier differs by 0.05 eV between cluster and slab, or 2% of that value. In six steps of deposition, ωB97M-V's values on a cluster lay a mean 0.07 eV (6%) from its values on the whole slab in our DFT code, mostly binding more, and 0.19 eV (25%) for one adsorption.", "zero_point_terms": "They are harmonic, from the vibrations of 11 atoms at and around the reacting bonds, with all the others held. DFT's are from central differences of 0.03 Å, which soften the turning of an X–H, so that a free H₂'s or HF's reads up to about 200i cm⁻¹. "}, "known_errors": ["Where 17 saddles from the same search were set against experiments, mostly for small molecules on silicon and metals, r²SCAN+rVV10's energy from the gas was off by 0.38 eV on average (70% of their mean size), and too low in 16. Against seven measured activation energies of eliminations from silanes, halodisilanes and germanes in the gas, r²SCAN+rVV10 with zero-point terms was off by 0.18 eV on average (8%), and missed our mark on the changes between like reactions (0.28 eV off, or about 100% of their mean size). On those molecules ωB97M-V (7%) and CCSD(T) (5%) met our marks. The highest step of one atom's removal didn't predict the measured activation energies of eight whole etches of Si and SiO₂, and missed our mark. Three of those, all by halogens or their atoms, had a stage for which no path to a stable product was found, and the other five were off by 0.8 eV on average (about 80%). These checks, and any counts of repeated searches, are from calculations in our DFT code, another code. The quickest 26 of 28 steps that were searched afresh in both codes had the same sort of outcome, though in one a search found only a part of the path. Their r²SCAN+rVV10 barriers and other energies differed by a mean 0.018 eV (under 2%), and by at most 0.05 eV but for two reaction energies (0.13 and 0.28 eV), whose searches probably found different products. The other 2 weren't compared.", "In a random 44 steps with a whole barrier, a harder search from another seed moved that by a mean 0.04 eV (3%), and lowered no highest saddle by over 0.05 eV, but in two it found only a barrier 0.3 or 0.5 eV (5 or 48%) higher. Of eight with a partial or stray path, it lowered one by 1.05 eV (75% of those barriers' mean). Of 11 with no barrier, it gave a saddle in one. ", "Energies are electronic ones, extrapolated to no smearing, with no zero-point, thermal or entropy terms and no spin–orbit coupling. They hold for this slab and coverage, and the slab's size wasn't varied for this case."], "doubts": ["This is one patch of 1.5 nm² of one glass, whose sites differ from each other and from other patches'. It has strained small rings, and hollows about 5 Å deep.", "Some of these results are doubtful; see the notes after them."], "reacting_bonds": {"mechanism_searched": "The reacting Si atom gains F, and the O atom from which it parts gains CH₃.", "site_and_mechanism": "directly", "bonds_to_form": ["Si74–F105", "O63–C101"], "bonds_to_break": ["F105–C101", "Si74–O63"]}, "outcome": "One saddle was found on the path.", "values": [{"quantity": "barrier", "definition": "The energy of the saddle less that of the path's start.", "eV": {"r²SCAN+rVV10": 2.51, "CCSD(T) on a cluster": 2.8, "HSE06-D3(BJ)": 2.76, "rev-vdW-DF2": 2.36, "RPBE": 2.64, "ωB97M-V on a cluster": 2.66}, "agreement": "The slab's 3 methods with dispersion span 0.40 eV, or 16% of r²SCAN+rVV10's value.", "zero_point_term_to_add_eV": {"r²SCAN+rVV10": -0.06}}, {"quantity": "saddle's energy from the gas", "definition": "The energy of the saddle less that of the reactants apart. It's negative where the saddle lies below the gas's level.", "eV": {"r²SCAN+rVV10": 2.08, "CCSD(T) on a cluster": 2.44, "HSE06-D3(BJ)": 2.4, "rev-vdW-DF2": 2.0, "RPBE": 2.78, "ωB97M-V on a cluster": 2.29}, "agreement": "The slab's 3 methods with dispersion agree on the sign, and span 0.40 eV, or 19% of r²SCAN+rVV10's value. RPBE, without dispersion, has the same sign as r²SCAN+rVV10.", "zero_point_term_to_add_eV": {"r²SCAN+rVV10": -0.03}}, {"quantity": "reverse barrier", "definition": "The energy of the saddle less that of the path's end.", "eV": {"r²SCAN+rVV10": 3.54, "CCSD(T) on a cluster": 3.9, "HSE06-D3(BJ)": 3.83, "rev-vdW-DF2": 3.41, "RPBE": 3.89, "ωB97M-V on a cluster": 3.72}, "agreement": "The slab's 3 methods with dispersion span 0.42 eV, or 12% of r²SCAN+rVV10's value.", "zero_point_term_to_add_eV": {"r²SCAN+rVV10": -0.07}}, {"quantity": "largest rise", "definition": "Each method's own largest rise from one state to a later one, between the reactants and the products, among the states that it calculated. In r²SCAN+rVV10 it's from the path's start to the saddle.", "eV": {"r²SCAN+rVV10": 2.51, "CCSD(T) on a cluster": 2.8, "HSE06-D3(BJ)": 2.76, "rev-vdW-DF2": 2.36, "RPBE": 2.78, "ωB97M-V on a cluster": 2.66}, "agreement": "The slab's 3 methods with dispersion span 0.40 eV, or 16% of r²SCAN+rVV10's value.", "zero_point_term_to_add_eV": {"r²SCAN+rVV10": -0.06}}, {"quantity": "adsorption energy", "definition": "The energy of the path's start less that of the reactants apart. It's negative where the gas binds, before it reacts. Only places near the reacting sites were searched.", "eV": {"r²SCAN+rVV10": -0.42, "CCSD(T) on a cluster": -0.37, "HSE06-D3(BJ)": -0.36, "rev-vdW-DF2": -0.36, "RPBE": 0.15, "ωB97M-V on a cluster": -0.37}, "agreement": "The slab's 3 methods with dispersion agree on the sign, and span 0.06 eV, or 14% of r²SCAN+rVV10's value. RPBE, without dispersion, has the opposite sign to r²SCAN+rVV10.", "zero_point_term_to_add_eV": {"r²SCAN+rVV10": 0.03}}, {"quantity": "reaction energy", "definition": "The energy of the path's end less that of the reactants apart. It's negative where the step releases energy. The product is the minimum in which this path ends, and may not be the lowest.", "eV": {"r²SCAN+rVV10": -1.45, "CCSD(T) on a cluster": -1.46, "HSE06-D3(BJ)": -1.44, "rev-vdW-DF2": -1.41, "RPBE": -1.11, "ωB97M-V on a cluster": -1.42}, "agreement": "The slab's 3 methods with dispersion agree on the sign, and span 0.04 eV, or 3% of r²SCAN+rVV10's value. RPBE, without dispersion, has the same sign as r²SCAN+rVV10.", "zero_point_term_to_add_eV": {"r²SCAN+rVV10": 0.04}}], "rate_constants": {"about": "log₁₀ of rates in s⁻¹ over one saddle at one site, by harmonic transition-state theory. Each takes its method's energies, and r²SCAN+rVV10's quantum vibrations of the atoms that the zero-point terms cover, with those under 50 cm⁻¹ raised to that. The spread is that of the methods with dispersion. It isn't the whole error, since tunnelling, other paths, anharmonic motion and the other atoms' entropy are left out. None is given where a barrier is too low for the theory, or from a molecule that the method binds by under 3kT. They haven't been checked against measurements, and aren't rates of growth or etching.", "tables": [{"of": "From the gas over the saddle. It's for a free site and an ideal gas at 1 Torr, and holds while adsorbed molecules mostly desorb again. None is given where they would mostly fill the site.", "rates": [{"celsius": 25, "log10_per_second": {"r²SCAN+rVV10": -33.2, "CCSD(T) on a cluster": -39.1, "HSE06-D3(BJ)": -38.4, "rev-vdW-DF2": -31.7, "RPBE": -45.0, "ωB97M-V on a cluster": -36.7}, "spread_in_decades": 7.4}, {"celsius": 250, "log10_per_second": {"r²SCAN+rVV10": -18.0, "CCSD(T) on a cluster": -21.4, "HSE06-D3(BJ)": -21.0, "rev-vdW-DF2": -17.2, "RPBE": -24.7, "ωB97M-V on a cluster": -20.0}, "spread_in_decades": 4.2}, {"celsius": 600, "log10_per_second": {"r²SCAN+rVV10": -9.6, "CCSD(T) on a cluster": -11.7, "HSE06-D3(BJ)": -11.4, "rev-vdW-DF2": -9.1, "RPBE": -13.7, "ωB97M-V on a cluster": -10.8}, "spread_in_decades": 2.6}]}, {"of": "From the path's start over the saddle. The molecule can desorb instead, so this doesn't rank gases by how readily they react.", "rates": [{"celsius": 25, "log10_per_second": {"r²SCAN+rVV10": -29.8, "CCSD(T) on a cluster": -34.8, "HSE06-D3(BJ)": -34.1, "rev-vdW-DF2": -27.4, "RPBE": null, "ωB97M-V on a cluster": -32.4}, "spread_in_decades": 7.4}, {"celsius": 250, "log10_per_second": {"r²SCAN+rVV10": -12.0, "CCSD(T) on a cluster": -14.9, "HSE06-D3(BJ)": -14.5, "rev-vdW-DF2": -10.7, "RPBE": null, "ωB97M-V on a cluster": -13.5}, "spread_in_decades": 4.2}, {"celsius": 600, "log10_per_second": {"r²SCAN+rVV10": -2.5, "CCSD(T) on a cluster": -4.2, "HSE06-D3(BJ)": -4.0, "rev-vdW-DF2": -1.7, "RPBE": null, "ωB97M-V on a cluster": -3.4}, "spread_in_decades": 2.5}]}, {"of": "Backwards from the path's end over the saddle.", "rates": [{"celsius": 25, "log10_per_second": {"r²SCAN+rVV10": -46.9, "CCSD(T) on a cluster": -52.9, "HSE06-D3(BJ)": -51.9, "rev-vdW-DF2": -44.8, "RPBE": -52.9, "ωB97M-V on a cluster": -49.9}, "spread_in_decades": 8.1}, {"celsius": 250, "log10_per_second": {"r²SCAN+rVV10": -21.6, "CCSD(T) on a cluster": -25.1, "HSE06-D3(BJ)": -24.5, "rev-vdW-DF2": -20.4, "RPBE": -25.1, "ωB97M-V on a cluster": -23.4}, "spread_in_decades": 4.7}, {"celsius": 600, "log10_per_second": {"r²SCAN+rVV10": -8.1, "CCSD(T) on a cluster": -10.2, "HSE06-D3(BJ)": -9.9, "rev-vdW-DF2": -7.4, "RPBE": -10.2, "ωB97M-V on a cluster": -9.2}, "spread_in_decades": 2.8}]}]}, "notes": ["A separate search over sites and conformers found no product of this equation alone that lies more than 0.05 eV below this path's."], "states": {"about": "All of these are r²SCAN+rVV10's, unless a key names another method. An atom's number is its place in the cell, and a bonded neighbour is any atom within about 1.3 times the sum of the covalent radii, which at a saddle can be a mere contact. Energies count from the surface before the step, with any arriving gas far away. An imaginary wavenumber is from DFT's curvature along a direction that the optimiser's model gave, so its size is roughly a lower limit. Stiff vibrations are the harmonic ones above 1300 cm⁻¹, of the atoms around the reacting bonds alone. A slab's gap and edges are those of the whole thin slab at its k-points, surface states and underside included, so they aren't the material's own. Where a molecule has no bound empty level, its LUMO is a state of its box. The dipole is the whole cell's, and is positive where its positive end is on top. Bader's charges are from VASP's smooth valence density, in basins that critic2 found, and in tests lay up to 0.23 e from those of our DFT code (about 6% of Si's, and 10% of H's). ", "in_order": [{"state": "the surface before the step", "is": "a minimum", "lengths_Å": {"Si74–O63": 1.63}, "bonded_neighbours_Å": {"O63": "Si74 1.63, Si48 1.63", "Si74": "F100 1.58, O77 1.60, O78 1.61, O63 1.63"}, "bader_charges_e": {"O63": -1.62, "Si74": 3.26}, "gap_eV": {"r²SCAN+rVV10": 6.21, "HSE06-D3(BJ)": 7.35}, "band_edges_from_the_vacuum_eV": {"r²SCAN+rVV10": {"highest_filled": -8.31, "lowest_empty": -2.09}, "HSE06-D3(BJ)": {"highest_filled": -9.27, "lowest_empty": -1.92}}, "dipole_e_Å": -0.65, "angles_deg": {"Si74–O63–Si48": 125}}, {"state": "the arriving gas", "is": "a molecule of CH₃F", "lengths_Å": {"F105–C101": 1.39}, "stiff_vibrations_per_cm": [1467, 1481, 1483, 3018, 3108, 3110], "bonded_neighbours_Å": {"C101": "H104 1.09, H102 1.09, H103 1.09, F105 1.39", "F105": "C101 1.39"}, "bader_charges_e": {"C101": 0.56, "F105": -0.67}, "homo_lumo_gap_eV": {"r²SCAN+rVV10": 8.3, "HSE06-D3(BJ)": 9.04}}, {"state": "the path's start", "is": "a minimum", "energy_eV": -0.42, "lengths_Å": {"Si74–F105": 3.43, "O63–C101": 3.68, "F105–C101": 1.4, "Si74–O63": 1.63}, "stiff_vibrations_per_cm": [1453, 1470, 1478, 3030, 3128, 3139], "bonded_neighbours_Å": {"O63": "Si48 1.63, Si74 1.63", "Si74": "F100 1.58, O77 1.60, O78 1.62, O63 1.63", "C101": "H103 1.09, H102 1.09, H104 1.09, F105 1.40", "F105": "C101 1.40"}, "bader_charges_e": {"O63": -1.61, "Si74": 3.26, "C101": 0.48, "F105": -0.68, "sum over the atoms from the gas": 0.0}, "gap_eV": {"r²SCAN+rVV10": 6.14, "HSE06-D3(BJ)": 7.29}, "dipole_e_Å": -0.73}, {"state": "the saddle", "is": "a saddle", "energy_eV": 2.08, "lengths_Å": {"Si74–F105": 1.77, "O63–C101": 2.22, "F105–C101": 2.09, "Si74–O63": 1.72}, "angles_deg": {"C101–F105–Si74": 105, "O63–Si74–F105": 81, "F105–C101–O63": 63, "Si74–O63–C101": 102}, "imaginary_wavenumber_per_cm": 474, "stiff_vibrations_per_cm": [1400, 1432, 3106, 3296, 3299], "bonded_neighbours_Å": {"O63": "Si48 1.64, Si74 1.72", "Si74": "F100 1.62, F105 1.77, O77 1.63, O78 1.71, O63 1.72", "C101": "H102 1.08, H104 1.08, H103 1.08", "F105": "Si74 1.77"}, "bader_charges_e": {"O63": -1.52, "Si74": 3.28, "C101": 0.16, "F105": -0.76, "sum over the atoms from the gas": -0.09}, "gap_eV": {"r²SCAN+rVV10": 2.67, "HSE06-D3(BJ)": 3.96}, "dipole_e_Å": -0.78}, {"state": "the path's end", "is": "a minimum", "energy_eV": -1.45, "lengths_Å": {"Si74–F105": 1.57, "O63–C101": 1.43, "F105–C101": 3.94, "Si74–O63": 3.99}, "stiff_vibrations_per_cm": [1470, 1484, 1488, 2998, 3077, 3116], "bonded_neighbours_Å": {"O63": "C101 1.43, Si48 1.61", "Si74": "F100 1.57, F105 1.57, O78 1.60, O77 1.61", "C101": "H102 1.09, H104 1.09, H103 1.10, O63 1.43", "F105": "Si74 1.57"}, "bader_charges_e": {"O63": -1.39, "Si74": 3.27, "C101": 0.47, "F105": -0.84, "sum over the atoms from the gas": -0.23}, "gap_eV": {"r²SCAN+rVV10": 6.1, "HSE06-D3(BJ)": 7.17}, "dipole_e_Å": -0.72}]}, "structures": {"about": "Positions in Å of the reacting groups and the atoms that hold them, with the vacuum along +z. The minima and saddles are r²SCAN+rVV10's. The slab is periodic in its plane, so two bonded atoms may be printed a cell apart.", "the path's start": "Si48 7.62 2.44 12.01; O63 7.17 2.77 13.54; Si74 7.42 1.81 14.83; O77 6.25 0.72 14.92; O78 8.81 0.98 14.87; F100 7.35 2.70 16.12; C101 4.68 5.33 14.42; H102 4.74 6.41 14.61; H103 3.69 4.95 14.65; H104 4.94 5.12 13.38; F105 5.61 4.69 15.25", "the saddle": "Si48 7.66 2.44 11.93; O63 7.11 2.72 13.45; Si74 7.36 1.91 14.93; O77 6.20 0.77 15.13; O78 8.54 0.78 14.42; F100 8.31 2.41 16.15; C101 5.18 3.77 13.80; H102 5.00 4.51 14.56; H103 4.63 2.84 13.85; H104 5.52 4.12 12.84; F105 6.25 3.17 15.50", "the path's end": "Si48 7.51 2.57 11.99; O63 6.82 3.27 13.27; Si74 8.05 0.71 16.07; O77 6.92 0.32 14.99; O78 9.51 0.26 15.63; F100 7.73 0.07 17.46; C101 5.40 3.33 13.47; H102 5.22 3.84 14.42; H103 4.97 2.33 13.52; H104 4.92 3.90 12.66; F105 7.98 2.27 16.25"}, "notes_on_the_results": {"doubts": ["The search met a form of the surface 0.25 eV below the one that it began from, and energies count from the lower. A state that doesn't share that form may be too high by about as much."]}, "run_times": ["search for the lowest product with the learned potential PET-MAD and D3(BJ) (105 atoms): 510 s on 16 vCPUs (Intel Xeon).", "search for the step's paths with the learned potential PET-MAD and D3(BJ) (105 atoms): 7,354 s on 16 vCPUs (AMD EPYC).", "starts for a second search with the learned potential PET-MAD and D3(BJ) (105 atoms): 436 s on 8 vCPUs (AMD EPYC).", "searches for saddles and their ends with a learned potential, and not DFT (105 atoms): 198 s on one shared H100.", "first guesses at the step's saddles with the learned potential PET-MAD and D3(BJ) (105 atoms): 397 s on 16 vCPUs (AMD EPYC).", "relaxations with a learned potential, and not DFT (105 atoms): 80 s on one shared H100.", "checks of the proposed structures with the learned potential PET-MAD and D3(BJ) (105 atoms): 28 s on 8 vCPUs (AMD EPYC).", "single points of a molecule or a capped cluster in HSE06-D3(BJ), ωB97M-V, r²SCAN+rVV10, in a triple-zeta basis, in PySCF, 5 runs (5 to 16 atoms): 17 to 149 s each on 8 vCPUs (AMD EPYC).", "CCSD(T) of a molecule or a capped cluster in a triple-zeta basis, with MP2 in a quadruple-zeta one, in PySCF, 2 runs (5 to 11 atoms): 13 to 138 s each on 8 vCPUs (AMD EPYC).", "CCSD(T) of a molecule or a capped cluster in a triple-zeta basis, with MP2 in a quadruple-zeta one, in PySCF, 3 runs (16 atoms): 376 to 457 s each on 16 vCPUs (AMD EPYC)."]}